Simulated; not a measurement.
{"formula": "Sr4MnAs4", "space_group": "P4_2/nmc", "property": "relaxed structure and formation energy", "method": {"name": "r²SCAN+rVV10", "program": "dft"}, "notes": ["A learned potential took the relaxation's first steps, and DFT finished it. No distortion of lower symmetry was looked for, except any that an order of spins or orbitals brings, so the crystal may be unstable against one.", "The hull is built from a list of measured and predicted phases of these elements, in the same method. Most of those were relaxed by a learned potential and then loosely by DFT, which in a few left the potential's cell as it was.", "In our tests the cohesive energies of 22 transition metals missed by 0.4 eV per atom on average, and a compound carries its elements' errors in proportion.", "The states at the Fermi level are averaged over about 0.1 eV.", "Our list of phases has no other structure of this formula, so none was compared.", "r²SCAN+rVV10 can give a metal moments that are too large, or that the real one lacks, and can choose the wrong order."], "values": {"formation_energy_eV_per_atom": -1.157, "energy_above_hull_meV_per_atom": 79, "cohesive_energy_eV_per_atom": 3.77, "band_gap_eV": 0.0, "states_at_fermi_level_per_eV_per_atom": 0.25, "unenhanced_sommerfeld_coefficient_mJ_per_K2_per_mol_of_atoms": 0.59, "density_g_per_cm3": 4.5, "volume_Å3_per_atom": 28.92, "magnetic_order": "ferromagnetic", "kind_of_order_is_decided_in_this_method": true, "net_moment_μB_per_formula_unit": 3.0, "dimensions_of_bonding": 3, "is_polar": false, "nearest_neighbours_Å": {"Mn–As": 2.42, "Sr–As": 3.17}, "neighbours": {"Sr": "6 As at 3.17 to 3.35 Å and 1 Mn at 3.17 Å [SrAs₆ octahedron, angles 72 to 100°]", "Mn": "4 As at 2.42 Å [MnAs₄ tetrahedron, angles 106 to 116°]", "As": "1 Mn at 2.42 Å and 6 Sr at 3.17 to 3.35 Å"}, "lowest_mixture_of_other_formulas": [{"formula": "Sr2MnAs2", "space_group": "Ibam", "share_of_atoms": 0.556, "formation_energy_eV_per_atom": -1.187, "structure_is_from": "Alexandria"}, {"formula": "SrAs", "space_group": "P-62m", "share_of_atoms": 0.444, "formation_energy_eV_per_atom": -1.297, "structure_is_from": "the Materials Project"}], "energy_above_that_mixture_meV_per_atom": 79}, "structure": {"origin_choice": 2, "cell": {"a": 8.961, "c": 6.482}, "sites": [["Sr", "8g", 0.25, 0.0205, 0.5663], ["Mn", "2a", 0.75, 0.25, 0.75], ["As", "8g", 0.25, 0.5215, 0.0522]], "relaxed_in": "r²SCAN+rVV10", "before_relaxation": {"source": "a calculated one from the Alexandria database", "space_group": "P4_2/nmc", "origin_choice": 2, "cell": {"a": 9.022, "c": 6.537}, "sites": [["Sr", "8g", 0.25, 0.0208, 0.5665], ["Mn", "2a", 0.75, 0.25, 0.75], ["As", "8g", 0.25, 0.5243, 0.0533]]}}, "notes_on_the_results": {"notes": ["Through its 6 As, Sr shares a face with 1 Mn, edges with 12 Sr, and corners with 6 Sr (Sr–As–Sr 165 to 167°) and 3 Mn. Through its 4 As, Mn shares faces with 4 Sr, and corners with 12 Sr.", "The formation energy is relative to fcc Sr (ferromagnetic in r²SCAN+rVV10, unlike the real metal; the moments lower that metal by about 8 meV per Sr atom), antiferromagnetic δ-Mn (lower in r²SCAN+rVV10 than its usual form) and grey As.", "The relaxed crystal is itself among the listed phases, one from Alexandria.", "It has no gap, as the valence and conduction bands overlap, by at least 0.29 eV."], "on_the_method": {"known_error": "On compounds with a large volume per atom in our tests, it missed measured formation enthalpies by 0.06 eV per atom and volumes by 1.7% on average. Its competing phases and elements may have used any of our builds. Put on one zero, their energies agreed within 0.13 meV per atom in nine of ten, but about one magnetic run in fifty ended in another state."}}, "run_times": {"relaxation_and_ground_state": ["The learned potential PET-OMat, first guess at the structure, which DFT may not use (18 atoms): 10 s on 4 vCPUs (AMD EPYC).", "r²SCAN+rVV10 single point, 6 runs (18 atoms, spin-polarised): from 12 s (16 k-points) to 57 s (160 k-points) on 4 vCPUs, summing to 3.4 min.", "r²SCAN+rVV10 single point, 3 runs (spin-polarised): from 21 s (36 atoms, 32 k-points, light settings) to 2.5 min (72 atoms, 50 k-points) on 16 vCPUs, summing to 3.3 min.", "r²SCAN+rVV10 single point, 2 runs (spin-polarised): 5 s (36 atoms, 90 k-points) and 6 s (72 atoms, 24 k-points, light settings) on one H100 GPU.", "r²SCAN+rVV10 relaxation, 2 runs (spin-polarised, 4 steps): 21 s (18 atoms, 72 k-points) and 1.7 min (72 atoms, 24 k-points) on 16 vCPUs (AMD EPYC).", "r²SCAN+rVV10 relaxation (36 atoms, 54 k-points, spin-polarised, 4 steps): 6 s on one H100 GPU.", "r²SCAN+rVV10 single point with band energies (18 atoms, 160 k-points, bands at 58 k-points, spin-polarised): 4 s on one H100 GPU.", "r²SCAN+rVV10 single point with band energies, 2 runs (18 atoms, 160 k-points, spin-polarised): 61 s (bands at 7 k-points) and 87 s (bands at 34 k-points) on 4 vCPUs (AMD EPYC).", "Together these used 1.8 vCPU-hours and 20 s of an H100."]}}